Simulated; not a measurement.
{"formula": "La2S3", "space_group": "Pnma", "property": "point defect", "of": {"defect": "Y on La's site", "site": ["La", "4c", 0.2645, 0.25, 0.9558]}, "method": {"name": "r²SCAN+rVV10 supercell at one k-point, searched from several starting structures in PBEsol, corrected for its size, and set against HSE06's band edges", "program": "VASP 6.6.1, with our DFT code for the band edges and the permittivity, and pydefect 0.10.1 for the correction"}, "notes": ["Charges from +2 to −2 were calculated, in a supercell of 80 atoms whose images lie 11.2 Å apart. There, at one mean-value k-point, away from Γ, VASP relaxed 18 defect structures with PBEsol, and then, with r²SCAN+rVV10, the best at each charge that the defect held. A relaxation stops, often at its first step in the second functional, once it is predicted to gain under 4 meV more in the first or 8 meV in the second, and that gain is counted. One that runs out of steps may have up to 50 meV left. The size correction (after Kumagai and Oba) uses a static permittivity of 18 to 20 by axis. Of two sites it is on the one that is lowest at a charge of 0, by 0.28 eV in PBEsol. Its other charges were started only there, and on another site its levels may differ.", "An electron that might trap itself beside it wasn't sought. Only the nearest neighbours are listed, so longer bonds may be left out.", "The remaining notes are on the crystal's structure and ground state.", "The gap in r²SCAN+rVV10 is typically 20 to 30% too narrow, by our tests."], "caution": "Some of these results are doubtful; see the notes after them.", "values": {"stable_charges": null, "transition_levels": null, "formation_energy_with_fermi_level_at_valence_band_top_eV": null, "formation_energy_with_fermi_level_in_mid_gap_eV": null}, "structure": {"cell": {"a": 7.587, "b": 4.15, "c": 15.844}, "sites": [["La", "4c", 0.145, 0.25, 0.2045], ["La", "4c", 0.2645, 0.25, 0.9558], ["S", "4c", 0.0103, 0.25, 0.3903], ["S", "4c", 0.1462, 0.25, 0.7802], ["S", "4c", 0.3714, 0.25, 0.567]], "relaxed_in": "r²SCAN+rVV10", "starting_structure": "a measured one from the Crystallography Open Database"}, "ground_state": {"method": "r²SCAN+rVV10", "program": "our DFT code", "energy_above_hull_meV_per_atom": 0, "magnetic_order": "none"}, "notes_on_the_results": {"notes": ["The band edges are HSE06's, by our DFT code, 1.7 eV apart. Aligned by the mean electrostatic potential, HSE06's valence-band top lies 0.32 eV below r²SCAN+rVV10's, and its conduction-band bottom 0.12 eV above r²SCAN+rVV10's, whose gap is 1.29 eV with the supercell's settings. Unless it is said below, a deep level stays put while those edges move, so its depth changes by that edge's shift.", "The defect's levels aren't settled, since not every starting structure settled in the search for a distortion that traps a hole there.", "What follows is what came out all the same, and none of it is settled. The states that are counted give no level in the gap.", "At a charge of 0, it has 7 S at 2.77 to 3.03 Å, where La had 7 S at 2.88 to 3.07 Å.", "At a charge of +2 it can rearrange, but the best such structure that was found misses being stable by 0.07 eV where it comes nearest: it has 6 S at 2.61 to 2.85 Å, where La had 7 S at 2.88 to 3.07 Å (of which 1 S is now 3.65 Å away), and lies 0.5 Å off the site, and one S atom has moved 1.4 Å off its site, and two S have formed a bond of 2.14 Å.", "Formation energy, not settled: 0.10 eV with the Fermi level in mid-gap (0.10 eV at the valence-band top and 0.10 eV at the conduction-band bottom), under the conditions of growth that favour the defect most, with chemical potentials, counted from the elements at 0 K, of −5.54 eV for Y and −5.72 eV for La, in equilibrium with solid LaYS₃ from the Materials Project.", "Much of the conduction-band bottom lies on La, whose 4f levels r²SCAN+rVV10 misplaces, so the defect's levels are less sure than usual. Not every starting structure settled in the search for a distortion that traps a hole at a charge of 0, so a lower state at a charge of +1 may have been missed.", "The remaining notes are on the crystal's structure and ground state.", "Learned potentials relaxed some other structures of this formula and put them higher, and DFT didn't calculate them, so one may still be lower."], "on_the_method": {"known_error": "This sort of defect wasn't checked systematically, but donors' levels deeper than 0.1 eV were 0.4 eV from measured ones on average, and anion vacancies' 0.6 eV; formation energies were 0.5 eV off for Schottky and Frenkel pairs, nearly all in halides, and a like calculation of neutral oxygen vacancies was 0.8 eV off."}}, "run_times": {"this_property": ["Our DFT code, r²SCAN single point, 2 runs (20 atoms): 29 s (24 k-points) and 52 s (80 k-points) on 4 vCPUs (AMD EPYC).", "Our DFT code, r²SCAN single point with band energies (20 atoms, 24 k-points, bands at 44 k-points): 15 s on 16 vCPUs (AMD EPYC).", "Our DFT code, r²SCAN single point with band energies (20 atoms, 24 k-points, bands at 4 k-points): 21 s on 4 vCPUs (AMD EPYC).", "Our DFT code, HSE06 single point with band energies (20 atoms, 30 k-points, bands at 1 k-point): 2.1 min on 32 vCPUs (AMD EPYC).", "Our DFT code, r²SCAN single point with band energies (20 atoms, 40 k-points, bands at 4 k-points): 22 s on 4 vCPUs (AMD EPYC).", "Our DFT code, r²SCAN DFPT Γ-point phonons, permittivity and Born charges with their ground state (20 atoms, 40 k-points, further k-points of its own for the field's response): 1.7 min on 16 vCPUs (AMD EPYC).", "pydefect, finite-size charge corrections, 20 runs: 2 to 8 s each on 4 vCPUs, summing to 69 s.", "Its runs, timed or not, include those on the perfect crystal, and any on an element, but not those behind its hull of competing phases."]}}